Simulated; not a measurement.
{"film": "amorphous In–Zn oxide (In:Zn = 1:3)", "defect": "an oxygen vacancy", "method": "Plane-wave PAW DFT in VASP 6.6.1, with the potentials In_d, Ga_d_GW, Zn, O and H, at 450 eV, in a periodic amorphous cell of about 72 metal atoms, made self-consistent at the one k-point (¼, ¼, ¼). Each run begins with a rough one in PBEsol, which in a charged cell gives a BRMIX warning, as it starts from neutral atoms. Every run is a single point at a structure that r²SCAN relaxed in our DFT code, in a cell that a learned potential had quenched. A defect's structure is a minimum from a search about one site. It needn't be the lowest there, nor its charge the stable one. The cell has one defect for about 100 O, and a uniform background cancels any charge. Its O are matched to the perfect film's by the least movement, which also names any vacant site, and a distance from the defect is from the nearest of that site and its H. r²SCAN and LAK are meta-GGAs, and HSE06 is a screened hybrid. A shift is a core electron's binding energy, as XPS sees it, less its element's mean in the perfect cell. An initial-state shift has no hole, and is that of the depth of r²SCAN's 1s level, for the metals too. A shift with the hole comes from the cost in total energy of taking an electron from one atom's O 1s, In 3d, Ga 2p or Zn 2p shell and out of the cell, while the valence electrons relax, without spin, and the atoms and the other core electrons are held. That cost less the 1s level's depth is set against its mean over eight O, or two atoms of that metal, drawn at random from the perfect cell, and the difference is added to the initial-state shift. A defect's cell is aligned with the perfect one on the levels of the half of the atoms that lie furthest from the defect. The atoms described are any hydroxyl's O, the nearest metal to any H on metal and, where electrons are trapped, the nearby metal or pair of metals whose spheres gain most s electrons in r²SCAN. Beside an H, those must also match the metals that hold the electrons in our DFT code. If that leaves no O or no metal, the most changed one is added, which is that within 4 Å whose 1s level the defect moves most, up or down. In, Ga and Zn count as bonded to O within 2.65, 2.35 and 2.5 Å, and to H within 2.45, 2.2 and 2.25, and H to O within 1.3.", "film's_making": "The film is modelled by 7 cubic, periodic and stoichiometric cells of 153 atoms, with no surface and no hydrogen of their own. A learned potential cooled each from a melt, at 30 K/ps from 1,900 to 700 K, at no pressure. Most compositions were cooled more slowly, but those like this one then tend to crystallise. 3 more of this film's cells were dropped for beginning to crystallise. r²SCAN relaxed the cells to zero pressure, though a cube keeps a shear stress of about 1 GPa, and aged them: it put a vacancy (neutral, and +2) or a proton at each O, or a hydride beside each metal atom, relaxed, undid that and relaxed again, and kept any form that was over 0.04 eV lower with no O–O or metal–metal bond. A wider search can still find lower ones. A sputtered or ALD film isn't made so, and its structure may differ.", "known_errors": "An initial-state shift can have the wrong sign beside a defect: in our first 450 or so defects, r²SCAN's hole added 0.4 to 1.0 eV at a hydroxyl, and took 0.3 to 1.0 eV from a metal with trapped electrons, 0.2 ± 0.1 from a hydride's metal and 0.1 ± 0.2 from an O beside a vacancy. Beside a charged defect that was alone, with no free carriers, the shifts would be roughly 0.2 eV higher for each positive charge and lower for each negative one, which can be 100% of them, and that isn't added. The few drawn atoms leave the zero of the shifts with a hole unsure by about 0.04 eV, or 8% of a shift of 0.5 eV. In five defects' cells, a cutoff of 600 eV or four k-points moved r²SCAN's shifts by at most 0.01 eV, or 2% of their mean size. Between gases, such shifts were within about 5% of those of PySCF with all electrons, though each metal had only two or three gases. No larger cell was tried, and no second code has repeated a film.", "lab_check": "Against hydroxyls' measured O 1s shifts in eight crystalline hydroxides and oxyhydroxides, r²SCAN's were 14% (0.16 eV) off on average, mostly too small, which passes our bar of 25%. LAK's and HSE06's were 12% off. In amorphous InGaZnO₄, ZnGa₂O₄ and ZnAl₂O₄, seven separations of O 1s from a metal's line, less the same in that metal's own oxide, were 92% (0.23 eV) off in r²SCAN, which misses that bar, though the sources themselves scatter by 0.1 to 0.3 eV. The shifts of metal–metal bonds in GaSe and InSe had the right sign and were 33% too small, but are too few for a test. No shift at a vacancy or a hydride was checked.", "series": "XPS shifts: oxygen vacancies in amorphous In–Zn oxide (In:Zn = 1:3)", "cell": {"name": "cell 4, site 144", "atoms_with_no_defect": "In18 Zn54 O81", "side_Å": 12.36, "film's_density_g/cm³": 6.03}, "charge": "0", "metals_about_the_vacant_site_in_the_perfect_film": "Zn4", "atoms_within_4_Å_of_the_defect_or_described_below,_by_their_numbers_in_this_cell,_xyz_in_Å": "the vacant site: 0.00 0.00 0.00; Zn 32: -1.05 -0.96 -0.60; Zn 60: 0.65 -1.32 1.21; Zn 28: -0.60 0.75 1.96; Zn 25: 1.26 0.78 -1.74; O 82: 2.07 -0.10 1.91; O 108: 2.15 1.83 -0.41; O 92: -0.44 -2.59 -1.42; O 116: -1.91 -0.17 -2.40; Zn 43: 1.46 -2.49 -1.51; O 88: -2.91 -1.53 -0.29; O 99: 2.02 -0.84 -2.48; O 138: -2.56 1.04 1.88; O 149: 1.76 -2.82 0.52; O 126: 0.31 2.45 2.29; O 150: 0.13 1.83 -2.92; O 119: -2.18 2.74 -0.61; Zn 58: -3.58 0.10 0.50; In 9: 2.40 2.03 1.84; O 109: -0.23 -2.74 2.43; Zn 59: -2.83 1.44 -1.89", "about_this_form": ["In r²SCAN this form's highest filled level lies 0.3 to 0.7 eV under the conduction edge. ", "The film doesn't go back once this defect is undone, so its changes include a lasting rearrangement."], "atoms": [{"line": "O 1s of atom 119", "is": "the most changed O within 4 Å", "neighbours_(and_how_many_O_each_metal_has)": "Zn at 1.94 Å (4 O), Zn at 1.98 Å (4 O), Zn at 1.99 Å (5 O), Zn at 2.15 Å (4 O)", "from_the_defect_Å": 3.55, "in_the_perfect_film": "Zn at 1.95 Å (4 O), Zn at 2.00 Å (4 O), Zn at 2.03 Å (4 O), Zn at 2.10 Å (4 O)", "moved_from_there_Å": 0.33, "initial-state_shift_in_r²SCAN_eV": -0.13, "of_which_the_change_from_the_perfect_film_eV": -0.32, "shift_with_the_hole_eV": {"r²SCAN": -0.19, "LAK": -0.2, "HSE06": -0.22}}, {"line": "Zn 2p of atom 60", "is": "a metal with a share of the trapped electrons", "neighbours": "O at 1.98, 1.99 and 2.06 Å; nearest metal Zn at 2.51 Å", "from_the_defect_Å": 1.91, "in_the_perfect_film": "O at 1.94, 1.99, 2.01 and 2.02 Å; nearest metal Zn at 2.98 Å", "moved_from_there_Å": 0.2, "s_electrons_gained_in_r²SCAN": 0.08, "initial-state_shift_in_r²SCAN_eV": 0.72, "of_which_the_change_from_the_perfect_film_eV": 0.84, "shift_with_the_hole_eV": {"r²SCAN": -0.09, "LAK": -0.15, "HSE06": -0.15}}], "other_atoms_within_4_Å": {"columns": "the atom (and its neighbours), its distance from the defect in Å, its initial-state shift in r²SCAN, and the change in that from the perfect film, in eV", "rows": ["Zn 32 (3 O, was 4 O) 1.54 0.57 0.95", "Zn 28 (3 O, was 4 O) 2.19 0.59 0.67", "Zn 25 (3 O, was 4 O) 2.29 0.62 0.76", "O 82 (In2Zn) 2.82 -0.20 0.10", "O 108 (In2Zn2) 2.85 -0.01 0.20", "O 92 (Zn3) 2.98 -0.72 -0.22", "O 116 (InZn3) 3.07 0.23 -0.04", "Zn 43 (4 O) 3.26 -0.33 -0.03", "O 88 (InZn3) 3.30 -0.24 -0.09", "O 99 (InZn3) 3.31 0.33 0.16", "O 138 (Zn4) 3.34 0.13 0.24", "O 149 (In2Zn2) 3.36 0.05 0.05", "O 126 (In2Zn2) 3.37 -0.02 0.00", "O 150 (Zn4) 3.45 0.19 0.13", "Zn 58 (4 O) 3.62 0.00 0.03", "In 9 (6 O) 3.64 -0.13 0.06", "O 109 (In2Zn2) 3.66 -0.01 -0.09", "Zn 59 (4 O) 3.70 0.26 -0.05"]}, "initial-state_shifts_in_r²SCAN_of_the_cell's_80_O": {"mean_change_from_the_perfect_film_of_the_12_within_4_Å_eV": 0.01, "greatest_eV": {"here": 0.69, "at_the_same_sites_in_the_perfect_film": 0.7}, "number_over_+0.8_eV": {"here": 0, "at_the_same_sites_in_the_perfect_film": 0}}, "mean_seconds_for_one_hole_on_16_vCPUs,_with_the_last_two_starting_from_r²SCAN's_orbitals": {"the start in PBEsol": 179, "r²SCAN": 352, "LAK": 520, "HSE06": 1966}, "run_times": ["r²SCAN ground state, with core levels and field gradients, in VASP, 2 runs (152 to 153 atoms): 417 to 448 s each on 16 vCPUs (AMD EPYC).", "single points with a core hole in r²SCAN, then LAK, then HSE06, in VASP, 2 runs (152 atoms): 2,643 to 3,397 s each on 16 vCPUs (AMD EPYC, Intel Xeon).", "LAK ground state, with core levels and field gradients, in VASP (152 atoms): 452 s on 16 vCPUs (Intel Xeon).", "HSE06 ground state, with core levels and field gradients, in VASP (152 atoms): 2,270 s on 16 vCPUs (AMD EPYC)."]}